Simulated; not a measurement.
{"formula": "Nb2V5W2", "space_group": "P-1", "property": "orbital make-up of the electronic states", "method": {"name": "r²SCAN, with Löwdin's projections of the states", "program": "our DFT code", "known_error": "In our tests on 61 crystals, our DFT code and VASP agreed within 0.05 eV on a centre and 1 point on a share nine times in ten, but another choice of orbitals often changes a share by 10 to 60% of itself, and typically moves a centre by 0.1 eV, or by 0.3 for an early metal's d and 0.7 for a metal's p."}, "notes": ["Our DFT code projects the states on free atoms' orbitals, made orthogonal by Löwdin's method, and our own script averages over energy, so counts and shares are approximate.", "A shell's centre is the mean energy of the middle 80% of its filled states, over all its element's atoms, and its marks are the means around their 10% and 90% points. Its count includes its share of the bonds, so a formally empty shell has one too.", "Energies are from the Fermi level, and states are counted down to −17 eV. A shell may have gaps between its marks, so its centre is a mean and needn't be a level. Weight in a distant band can pull a mark far out, and the centre too.", "Densities of states are of both spins, and are converged to about 5%, except beside narrow peaks and in dips. Those at the Fermi level are averaged over about 0.1 eV, so beside a steep edge they take in its tail.", "The rest of the states lies in shells that aren't named, such as most elements' outer s, or in no orbital, as between the atoms. Most metals' empty p shells aren't projected on, so their neighbours' counts and shares take in part of that weight.", "These states are calculated without spin–orbit coupling, which would split W 5d.", "The remaining notes are on the crystal's structure and ground state.", "r²SCAN can give a metal moments that are too large, or that the real one lacks, and can choose the wrong order."], "structure": {"cell": {"a": 2.714, "b": 6.765, "c": 7.545, "alpha": 80.1, "beta": 89.93, "gamma": 82.62}, "sites": [["Nb", "2i", 0.2231, 0.3305, 0.1139], ["V", "1a", 0, 0, 0], ["V", "2i", 0.1105, 0.662, 0.5468], ["V", "2i", 0.4445, 0.665, 0.2357], ["W", "2i", 0.3321, 0.0068, 0.6651]], "relaxed_in": "r²SCAN", "starting_structure": "a calculated one from the Alexandria database"}, "values": {"filled_shells": {"Nb 4d": {"electrons_per_atom": 4.4, "centre_eV": -1.91, "lower_mark_eV": -3.7, "upper_mark_eV": -0.5}, "V 3d": {"electrons_per_atom": 3.9, "centre_eV": -1.39, "lower_mark_eV": -3.2, "upper_mark_eV": -0.3}, "W 5d": {"electrons_per_atom": 5.0, "centre_eV": -2.38, "lower_mark_eV": -4.1, "upper_mark_eV": -0.7}}, "states_at_the_fermi_level_per_eV_per_atom": 1.03, "mean_states_per_eV_per_atom_in_ranges_from_the_fermi_level": {"−1.5 to 0 eV": 1.46, "−0.3 to 0 eV": 1.2, "0 to 0.3 eV": 0.99, "0 to 1.5 eV": 0.68}, "shares_at_the_fermi_level_percent": {"V 3d": 61, "Nb 4d": 14, "W 5d": 10, "the rest": 14}, "states_at_the_fermi_level_per_eV_per_atom_of_its_element": {"Nb 4d": 0.66, "V 3d": 1.13, "W 5d": 0.49}}, "ground_state": {"method": "r²SCAN", "program": "our DFT code", "energy_above_hull_meV_per_atom": 99, "magnetic_order": "antiferromagnetic"}, "notes_on_the_results": {"notes": ["Within 1.5 eV of the Fermi level the density of states, per eV and atom and averaged over about 0.1 eV, is highest (1.66) at −0.50 eV. It stays above half of that from −2.28 to +0.38 eV, which reaches beyond those 1.5 eV. Within 1.5 eV of the Fermi level it is lowest (0.46) at +0.70 eV."]}, "run_times": {"this_property": ["Our DFT code, r²SCAN single point with density of states (18 atoms, 210 k-points, 1,170-point k-mesh for the density of states, spin-polarised): 7.7 min on 16 vCPUs (Intel Xeon)."]}}